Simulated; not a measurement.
{"formula": "InCrVF6", "space_group": "P312", "property": "phonon spectrum", "method": {"name": "harmonic phonons by finite displacements in r²SCAN+U", "program": "The DFT code for the forces and phonopy 4.13 for the dynamical matrices, with our own scripts for the force constants, their interpolation and the sums", "known_error": "In our tests of r²SCAN on magnetic insulators, mostly with a U, the highest optical frequency at Γ, without any longitudinal shift, was typically 1% from the measured one and at worst 35% (17 crystals), and the entropy, which lacks the spins' part, up to 22% too low (4). Those tests had phonopy's usual interpolation, and not this one, which hasn't been tested against measurement. It's least sure for the softest sound waves, which it can make too stiff or too soft, and so for the displacements, above all in layers, chains or molecules."}, "notes": ["The force constants are from frozen waves at 4 distinct wavevectors, on a superlattice that is at least 10 Å across.", "The LO–TO splitting is from Born charges and ε∞ found by perturbation theory with PBEsol+U, on the crystal as relaxed in PBEsol+U, with a U of 2.8 eV on Cr and 2.4 eV on V, so the longitudinal modes and the highest frequency are less sure than the rest.", "The optical frequencies at Γ are without the shift of the longitudinal modes.", "The sums over the modes are given whether or not the crystal survives to each temperature, and leave out anharmonicity, thermal expansion and the spins' part.", "An instability between the calculated wavevectors could be missed, as could a weak one to a uniform strain.", "The Debye temperature is that of a Debye spectrum with the same mean frequency, and can lie far from the usual one, which rests on the sound waves.", "The remaining notes are on the crystal's structure and ground state.", "In our tests on five chlorides and bromides, the gap in r²SCAN with a U was up to 1.5 eV too narrow. We have tested no fluoride, whose gap may be several eV too narrow.", "r²SCAN+U can choose the wrong magnetic order, or give one to a crystal that really has none."], "caution": "The crystal's structure or ground state is in some doubt; see the notes after the results.", "values": {"has_imaginary_modes": false, "highest_frequency_cm-1": 561, "optical_frequencies_at_gamma_cm-1": [57, 57, 58, 119, 141, 141, 192, 206, 214, 214, 290, 290, 317, 317, 372, 394, 394, 396, 409, 409, 490, 493, 494, 494], "highest_longitudinal_frequency_at_gamma_cm-1": 555, "frequencies_at_zone_boundary_cm-1": {"L": [36, 47, 48, 51, 69, 80, 127, 159, 164, 184, 184, 190, 213, 249, 293, 331, 349, 365, 393, 394, 402, 415, 427, 489, 494, 504, 526], "A": [38, 38, 46, 46, 69, 97, 134, 140, 140, 201, 202, 215, 215, 287, 287, 325, 325, 378, 391, 391, 394, 413, 413, 489, 489, 491, 561], "M": [41, 45, 47, 59, 72, 81, 129, 160, 173, 176, 188, 191, 211, 251, 291, 336, 343, 363, 391, 395, 406, 410, 428, 486, 493, 496, 553]}, "dispersion_cm-1": {"(ζ, 0, 0)": {"ζ = 0": [0, 0, 0, 57, 58, 75, 119, 141, 141, 192, 206, 214, 215, 290, 291, 317, 320, 372, 394, 396, 405, 409, 421, 490, 493, 494, 555], "ζ = 1/4*": [20, 35, 58, 58, 61, 99, 111, 142, 143, 178, 195, 221, 224, 263, 284, 330, 333, 369, 392, 398, 406, 409, 424, 487, 494, 495, 554], "ζ = 1/2": [41, 45, 47, 59, 72, 81, 129, 160, 173, 176, 188, 191, 211, 251, 291, 336, 343, 363, 391, 395, 406, 410, 428, 486, 493, 496, 553]}, "(ζ, ζ, 0)": {"ζ = 0": [0, 0, 0, 57, 58, 75, 119, 141, 141, 192, 206, 214, 215, 290, 291, 317, 320, 372, 394, 396, 405, 409, 421, 490, 493, 494, 555], "ζ = 1/3*": [45, 51, 52, 65, 70, 98, 134, 137, 155, 172, 190, 201, 237, 255, 269, 340, 345, 360, 395, 397, 404, 412, 416, 480, 498, 525, 530], "ζ = 1/2": [41, 45, 47, 59, 72, 81, 129, 160, 173, 176, 188, 191, 211, 251, 291, 336, 343, 363, 391, 395, 406, 410, 428, 486, 493, 496, 553]}, "(0, 0, ζ)": {"ζ = 0": [0, 0, 0, 57, 57, 108, 129, 141, 141, 197, 206, 214, 214, 290, 290, 317, 317, 378, 394, 394, 396, 409, 409, 493, 494, 494, 552], "ζ = 1/4*": [22, 22, 44, 54, 54, 105, 131, 140, 140, 198, 205, 214, 215, 288, 289, 321, 322, 378, 392, 393, 395, 408, 414, 490, 491, 493, 557], "ζ = 1/2": [38, 38, 46, 46, 69, 97, 134, 140, 140, 201, 202, 215, 215, 287, 287, 325, 325, 378, 391, 391, 394, 413, 413, 489, 489, 491, 561]}}, "density_of_states": {"bin_width_cm-1": 40, "percent_of_modes": [4, 15, 5, 8, 11, 6, 5, 3, 7, 11, 11, 0, 11, 4, 0]}, "mean_frequency_cm-1": 267, "mean_frequency_by_element_cm-1": {"In": 53, "Cr": 332, "V": 255, "F": 293}, "debye_temperature_of_the_mean_frequency_K": 512, "widest_gap_cm-1": 46, "branch_groups": [{"branches": 13, "range_cm-1": [0, 238], "kinetic_energy_percent": {"F": 57, "In": 23, "V": 11}}, {"branches": 2, "range_cm-1": [249, 293], "kinetic_energy_percent": {"F": 66, "Cr": 18, "V": 16}}, {"branches": 2, "range_cm-1": [317, 353], "kinetic_energy_percent": {"F": 91}}, {"branches": 1, "range_cm-1": [360, 378], "kinetic_energy_percent": {"F": 69, "V": 31}}, {"branches": 5, "range_cm-1": [391, 434], "kinetic_energy_percent": {"F": 84, "V": 15}}, {"branches": 4, "range_cm-1": [480, 561], "kinetic_energy_percent": {"F": 62, "Cr": 36}}], "zero_point_energy_meV_per_atom": 49.6, "vibrational_free_energy_meV_per_atom": {"50 K": 49, "100 K": 45, "200 K": 30, "298 K": 6, "600 K": -107, "1000 K": -314}, "vibrational_entropy_J_per_K_mol_atoms": {"50 K": 4.0, "100 K": 9.6, "200 K": 19.5, "298 K": 27.4, "600 K": 43.2, "1000 K": 55.6}, "isochoric_heat_capacity_J_per_K_mol_atoms": {"50 K": 5.7, "100 K": 10.8, "200 K": 17.9, "298 K": 21.1, "600 K": 23.8, "1000 K": 24.5}, "isochoric_specific_heat_at_298_K_J_per_g_K": 0.572, "mean_on_site_force_constant_N_per_m": {"In": 23, "Cr": 444, "V": 248, "F": 119}, "rms_displacement_along_one_axis_at_298_K_Å": {"In": 0.173, "Cr": 0.116, "V": 0.118, "F": 0.147}, "rms_displacement_along_one_axis_at_0_K_Å": {"In": 0.055, "Cr": 0.045, "V": 0.047, "F": 0.068}, "rms_displacement_by_axis_at_298_K_Å": {"In": {"c": 0.175, "perpendicular to c": 0.172}, "Cr": {"c": 0.139, "perpendicular to c": 0.103}, "V": {"c": 0.143, "perpendicular to c": 0.104}, "F": {"c": 0.165, "perpendicular to c": 0.138}}}, "structure": {"cell": {"a": 5.359, "c": 5.927}, "sites": [["In", "1a", 0, 0, 0], ["Cr", "1d", "1/3", "2/3", 0.5], ["V", "1f", "2/3", "1/3", 0.5], ["F", "6l", 0.0229, 0.3783, 0.3214]], "relaxed_in": "r²SCAN+U (U = 1 eV on Cr and 1 eV on V)", "starting_structure": "a calculated one from the Alexandria database"}, "ground_state": {"method": "r²SCAN+U", "program": "dft", "energy_above_hull_meV_per_atom": 43, "magnetic_order": "ferromagnetic", "kind_of_order_is_decided_in_this_method": false}, "notes_on_the_results": {"notes": ["For the interpolation, each force constant, apart from the dipoles' part, which is summed by Ewald's method, is shared among its pair's periodic images, with weights that fall as the seventh power of their distance, and the shares are then adjusted to meet Born and Huang's conditions of rotational invariance and zero stress. That leaves the modes at the superlattice's own wavevectors as they were calculated.", "The zone's boundary is listed only where a wave doubles the cell. The softest mode there has 66% of its kinetic energy on In and 16% on F, and moves the atoms mostly perpendicular to c. In moves furthest.", "The forces are those of its calculated ferromagnetic order at 0 K.", "The dispersion's lines are in the reciprocal axes of the conventional cell, and run from Γ up to the wave that doubles the primitive cell. A point with * is interpolated, which is least sure for the lowest branches, and can make a real mode imaginary, or an imaginary one real. At ζ = 0 the longitudinal modes have their shift for that direction.", "The remaining notes are on the crystal's structure and ground state.", "The magnetic order is undecided, since the lowest states are too close to rank with confidence.", "The gap depends on the order: in r²SCAN+U and on the same k-points, another state, with opposed spins and no net moment, has a gap that is 0.16 eV wider."]}, "run_times": {"this_property": ["r²SCAN+U single point (9 atoms, 192 k-points, spin-polarised): 39 s on 4 vCPUs (Intel Xeon).", "r²SCAN+U single point, 46 runs (spin-polarised): from 11 s (9 atoms, 192 k-points) to 90 s (18 atoms, 96 k-points) on 16 vCPUs, summing to 28 min.", "PBEsol+U single point (9 atoms, 81 k-points, spin-polarised): 13 s on 4 vCPUs (Intel Xeon).", "PBEsol+U relaxation (9 atoms, 81 k-points, spin-polarised, 6 steps): 32 s on 4 vCPUs (Intel Xeon).", "PBEsol+U relaxation (9 atoms, 7×7×7 k-mesh, spin-polarised, 2 steps): 6 s on 16 vCPUs (AMD EPYC).", "PBEsol+U single point with band energies, 3 runs (9 atoms, 7×7×7 k-mesh, spin-polarised): from 40 s (bands at 25 k-points) to 56 s (bands at 63 k-points) on 4 vCPUs (Intel Xeon), summing to 2.3 min.", "PBEsol+U DFPT permittivity and Born charges with their ground state (9 atoms, 192 k-points, further k-points of its own for the field's response, spin-polarised): 13 s on 16 vCPUs (AMD EPYC).", "phonopy, phonon spectrum and thermal properties from given force constants (9 atoms): 3 s on 4 vCPUs (Intel Xeon).", "phonopy, phonon spectrum and thermal properties from given force constants (9 atoms): 10 s on 1 vCPU (Intel Xeon).", "phonopy, phonon density of states from given force constants (9 atoms): 4 s on 1 vCPU (Intel Xeon).", "phonopy, phonon dispersion from given force constants (9 atoms): 1 s on 1 vCPU (Intel Xeon).", "Together these used 7.8 vCPU-hours."]}}